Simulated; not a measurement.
{"formula": "IrSF", "space_group": "P3m1", "property": "large polarons", "method": {"name": "r²SCAN+rVV10, by Fröhlich's model and Feynman's solution of it, from the band masses, the Born charges and the vibrations at Γ, with the response to a field in r²SCAN", "program": "dft", "known_error": "In our tests on six simple semiconductors and halides, the electrons' coupling lay within 20% of the value that follows from measurements in five (listed by Devreese, arXiv:cond-mat/0004497) and was half of it in CuCl (whose measured phonon we took from memory), and holes, edges of d or f bands and compounds of Pb, Bi or Po weren't tested."}, "notes": ["Spin–orbit coupling is left out. Where an edge is made of the levels of Ir, other than s levels, it can change that carrier's mass severalfold, and the other values change with the mass.", "Masses are in electron masses, at the polar phonons' energy from each band edge, and α is the Fröhlich coupling. The model leaves out short-range forces, which can trap a carrier whatever its α.", "Here k is in the reciprocal vectors of the cell that is given.", "The remaining notes are on the crystal's structure and ground state.", "In our tests on compounds of Rh, Ir, Pd, Pt or Au with oxygen or a halogen, the gap in r²SCAN+rVV10 was typically 30 to 50% narrower than HSE06's, which may itself be too wide.", "With spin–orbit coupling a gap in r²SCAN+rVV10 is usually too narrow, so it needn't be nearer the real one than the gap without."], "caution": "Some of these results are doubtful; see the notes after them.", "structure": {"cell": {"a": 3.35, "c": 4.697}, "sites": [["Ir", "1a", 0, 0, 0], ["S", "1b", "1/3", "2/3", 0.241], ["F", "1c", "2/3", "1/3", 0.7481]], "relaxed_in": "r²SCAN+rVV10", "starting_structure": "a calculated one from the Alexandria database"}, "values": {"electron_frohlich_coupling": null, "electron_polaron_binding_meV": null, "electron_polaron_mass_m_e": null, "hole_frohlich_coupling": 0.85, "hole_polaron_binding_meV": 36, "hole_polaron_mass_m_e": 1.2, "mean_longitudinal_polar_phonon_meV": 42}, "ground_state": {"method": "r²SCAN+rVV10", "program": "dft", "energy_above_hull_meV_per_atom": 23, "magnetic_order": "none"}, "notes_on_the_results": {"notes": ["ε∞ is 8.62 and ε₀ is 14.2, and 1/ε∞ − 1/ε₀, as a mean over directions, is 0.0444. The longitudinal polar modes that screen most lie between 36 and 52 meV.", "Electrons, at a point near k = (0, 0.41, 0.31): the conductivity mass is 1.3, and α uses ⟨√m⟩² = 1.3. Summed over the polar modes, α is 0.92, and with a mean phonon of 42 meV the length √(ħ/2mω) is 8.3 Å. The polaron is bound by 38.7 meV, and its mass is 1.5. None of these numbers for the electrons counts as a value, since in r²SCAN+rVV10 another valley at a point near k = (0.32, 0.31, 0), or a flat stretch of the band, lies within 0.05 eV of their edge, and the model leaves that out.", "Holes, at Γ: the conductivity mass is 0.98, and α uses ⟨√m⟩² = 1.2. Summed over the polar modes, α is 0.85, and with a mean phonon of 42 meV the length √(ħ/2mω) is 8.8 Å. The polaron is bound by 35.8 meV, and its mass is 1.2. With the band's anisotropy, the coupling is taken to add to the polaron's mass as α = 1.12 would in a round band. By direction and band, the masses run from about 0.44 to 2.1 or more, so one mass stands for them only roughly.", "With so narrow a calculated gap, ε∞ and a light band's mass can be far off, and the polarons' values with them."]}, "run_times": {"this_property": ["r²SCAN+rVV10 finite-difference Γ-point phonons with their ground state (3 atoms, 384 k-points): 17 s on 4 vCPUs (Intel Xeon).", "r²SCAN DFPT permittivity and Born charges with their ground state (3 atoms, 384 k-points, further k-points of its own for the field's response): 13 s on 4 vCPUs (Intel Xeon).", "r²SCAN+rVV10 single point with band energies, 5 runs (3 atoms, 240 k-points): from 4 s (bands at 15 k-points) to 11 s (bands at 197 k-points) on 4 vCPUs (Intel Xeon), summing to 35 s.", "Together these used 4.3 vCPU-minutes."]}}